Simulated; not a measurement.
{"formula": "C3H10Mn2N2Se2", "space_group": "Cmc2_1", "property": "magnetic ground state among collinear orders", "method": {"name": "r²SCAN+rVV10", "program": "dft", "known_error": "On insulators without a U in our tests, it told rightly whether a magnet has a net moment or is an antiferromagnet in 124 of 135, missed measured ordered moments by 0.4 μB on average, and gave an order to 9 of 22 that really have none. Its competing phases and elements may have used one too. Put on one zero, their energies agreed within 0.13 meV per atom in nine of ten, but about one magnetic run in fifty ended in another state."}, "notes": ["The moments are spins alone, and a site's is that within a sphere whose radius is about 0.4 of its atom's shortest bond.", "Without a U, the gap in r²SCAN+rVV10 of a compound with moments on an open d shell can be several times too narrow."], "caution": "Some of these results are doubtful; see the notes after them.", "structure": {"cell": {"a": 20.244, "b": 6.594, "c": 6.54}, "sites": [["N", "8b", 0.1247, 0.1946, 0], ["H", "4a", 0, 0.0116, 0.0043], ["H", "4a", 0, 0.2136, 0.182], ["H", "8b", 0.0608, 0.4311, 0.93], ["H", "8b", 0.0611, 0.231, 0.7531], ["H", "8b", 0.1293, 0.0405, -0.0137], ["H", "8b", 0.1278, 0.2256, 0.1532], ["Mn", "8b", 0.2101, 0.3426, 0.8643], ["C", "4a", 0, 0.1775, 0.0181], ["C", "8b", 0.0614, 0.2655, 0.9168], ["Se", "8b", 0.184, 0.3026, 0.4881]], "relaxed_in": "r²SCAN+rVV10", "starting_structure": "a measured one from the Crystallography Open Database"}, "values": {"magnetic_order": "antiferromagnetic", "kind_of_order_is_decided_in_this_method": true, "net_moment_μB_per_formula_unit": 0.0, "site_moments_μB": {"Mn": [4.01, -4.01]}, "list_of_orders": [{"order": "the ground state's order (spins opposed in all of the Mn–Mn pairs at 3.76 Å, none at 3.87 Å and all at 8.45 Å)", "energy_meV_per_magnetic_atom": -97}, {"order": "spins opposed in all of the Mn–Mn pairs at 3.76 Å, none at 3.87 Å and none at 8.45 Å", "energy_meV_per_magnetic_atom": -97}, {"order": "spins opposed in all of the Mn–Mn pairs at 3.76 Å, half at 3.87 Å and all at 8.45 Å", "energy_meV_per_magnetic_atom": -96}, {"order": "spins opposed in all of the Mn–Mn pairs at 3.76 Å, all at 3.87 Å and all at 8.45 Å", "energy_meV_per_magnetic_atom": -96}, {"order": "parallel spins", "energy_meV_per_magnetic_atom": 0}]}, "ground_state": {"method": "r²SCAN+rVV10", "program": "dft", "energy_above_hull_meV_per_atom": 57}, "notes_on_the_results": {"notes": ["By their coarse meshes of k-points, the list's energies can be several meV off.", "Spins are opposed in all of the Mn–Mn pairs at 3.67 Å and in all at 3.85 Å. The spins form alternating (100) layers, 1.6 to 8.5 Å apart.", "This is the lowest state found from 17 collinear starts. The list's distances and energies, per Mn, are from rougher runs with fewer k-points, on the structure relaxed from parallel spins. With the two compared states relaxed and with the full k-points, this state lies 107 meV per Mn below parallel spins. The list leaves out further states, from −96 up.", "By our own fit to the orders' energies, the couplings compete. So a non-collinear order, which this search leaves out, is likely to be lower."]}}